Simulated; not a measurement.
{"formula": "CaZnP", "space_group": "C2/m", "property": "phonon spectrum", "method": {"name": "harmonic phonons by finite displacements in r²SCAN", "program": "The DFT code for the forces and phonopy 4.13 for the interpolation, with our own scripts for the force constants and sums", "known_error": "In our tests of r²SCAN on insulators without moments, the highest optical frequency at Γ, without any longitudinal shift, was typically 1.3% from the measured one (91 crystals) and the entropy at 298 K 1.2% (62), with nine in ten within about 6 and 4%, but one soft polar mode was 30% too low."}, "notes": ["The force constants are from frozen waves at 6 distinct wavevectors, on a superlattice that is at least 8 Å across.", "The LO–TO splitting is from Born charges and ε∞ found by perturbation theory with r²SCAN.", "The optical frequencies at Γ are without the shift of the longitudinal modes.", "On a superlattice under 10 Å across the displacements may be off by 5% or more, since it has few of the long waves on which they rest.", "The sums over the modes are given whether or not the crystal survives to each temperature, and leave out anharmonicity and thermal expansion.", "An instability between the calculated wavevectors could be missed, as could a weak one to a uniform strain.", "The Debye temperature is that of a Debye spectrum with the same mean frequency, and can lie far from the usual one, which rests on the sound waves.", "The dispersion's lines are in the reciprocal axes of the conventional cell, and run from Γ up to the wave that doubles the primitive cell. A point with * is interpolated, which is least sure for the lowest branches, and can make a real mode imaginary. At ζ = 0 the longitudinal modes have their shift for that direction. On a superlattice under 10 Å across, a low mode with * can be off by half or more, as one was in our test of HfVGe.", "Wavevectors q are in the reciprocal axes of the conventional cell."], "values": {"has_imaginary_modes": false, "highest_frequency_cm-1": 340, "optical_frequencies_at_gamma_cm-1": [121, 129, 143, 147, 148, 170, 178, 178, 211, 218, 240, 266, 274, 279, 288], "highest_longitudinal_frequency_at_gamma_cm-1": 340, "frequencies_at_zone_boundary_cm-1": {"q = (0, 0, 1/2)": [43, 64, 102, 103, 127, 136, 140, 143, 174, 174, 181, 202, 243, 258, 265, 279, 283, 311], "q = (1/2, 1/2, 1/2)": [58, 96, 110, 114, 126, 136, 152, 170, 178, 202, 213, 228, 229, 243, 264, 273, 287, 298], "q = (1, 0, 1/2)": [90, 103, 109, 110, 112, 127, 144, 153, 165, 179, 226, 241, 247, 248, 253, 264, 272, 301], "q = (1, 0, 0)": [91, 98, 100, 110, 120, 137, 145, 154, 165, 192, 207, 217, 242, 251, 262, 268, 276, 295], "q = (1/2, 1/2, 0)": [96, 112, 121, 125, 133, 139, 153, 161, 166, 190, 192, 216, 238, 252, 261, 273, 288, 297]}, "dispersion_cm-1": {"(ζ, 0, 0)": {"ζ = 0": [0, 0, 0, 121, 129, 145, 147, 148, 170, 178, 182, 211, 223, 240, 266, 279, 288, 338], "ζ = 1/4*": [28, 28, 51, 121, 129, 138, 147, 149, 168, 175, 191, 215, 225, 241, 266, 278, 285, 334], "ζ = 1/2*": [54, 55, 94, 120, 126, 137, 145, 147, 162, 171, 205, 222, 231, 241, 267, 272, 280, 322], "ζ = 3/4*": [77, 80, 109, 118, 120, 138, 145, 157, 161, 173, 212, 223, 242, 243, 263, 268, 277, 306], "ζ = 1": [91, 98, 100, 110, 120, 137, 145, 154, 165, 192, 207, 217, 242, 251, 262, 268, 276, 295]}, "(0, ζ, 0)": {"ζ = 0": [0, 0, 0, 121, 129, 143, 147, 148, 172, 178, 179, 211, 218, 266, 274, 279, 288, 309], "ζ = 1/4*": [62, 71, 93, 124, 130, 144, 152, 160, 163, 183, 188, 199, 224, 268, 272, 277, 277, 311], "ζ = 1/2*": [97, 111, 113, 128, 133, 138, 160, 162, 167, 189, 205, 206, 241, 247, 261, 273, 283, 302], "ζ = 3/4*": [94, 109, 113, 115, 121, 140, 148, 169, 170, 205, 208, 218, 238, 252, 262, 269, 271, 287], "ζ = 1": [91, 98, 100, 110, 120, 137, 145, 154, 165, 192, 207, 217, 242, 251, 262, 268, 276, 295]}, "(0, 0, ζ)": {"ζ = 0": [0, 0, 0, 121, 129, 143, 147, 148, 170, 178, 186, 211, 240, 266, 269, 279, 288, 295], "ζ = 1/8*": [16, 22, 32, 120, 129, 140, 147, 149, 170, 178, 184, 211, 241, 266, 267, 278, 287, 299], "ζ = 1/4*": [30, 42, 62, 116, 128, 138, 144, 151, 172, 177, 179, 208, 241, 262, 265, 278, 286, 305], "ζ = 3/8*": [40, 58, 87, 110, 127, 137, 141, 146, 173, 175, 179, 204, 242, 259, 265, 279, 284, 310], "ζ = 1/2": [43, 64, 102, 103, 127, 136, 140, 143, 174, 174, 181, 202, 243, 258, 265, 279, 283, 311]}}, "density_of_states": {"bin_width_cm-1": 20, "percent_of_modes": [0, 0, 2, 3, 7, 9, 12, 9, 10, 5, 7, 7, 7, 12, 7, 3, 0]}, "mean_frequency_cm-1": 185, "mean_frequency_by_element_cm-1": {"Ca": 178, "Zn": 139, "P": 239}, "debye_temperature_of_the_mean_frequency_K": 356, "widest_gap_cm-1": 0, "zero_point_energy_meV_per_atom": 34.5, "vibrational_free_energy_meV_per_atom": {"50 K": 34, "100 K": 31, "200 K": 15, "298 K": -12, "600 K": -137, "1000 K": -363}, "vibrational_entropy_J_per_K_mol_atoms": {"50 K": 2.4, "100 K": 9.2, "200 K": 21.8, "298 K": 30.8, "600 K": 47.5, "1000 K": 60.1}, "isochoric_heat_capacity_J_per_K_mol_atoms": {"50 K": 5.6, "100 K": 14.4, "200 K": 21.3, "298 K": 23.2, "600 K": 24.5, "1000 K": 24.8}, "isochoric_specific_heat_at_298_K_J_per_g_K": 0.509, "mean_on_site_force_constant_N_per_m": {"Ca": 82, "Zn": 86, "P": 111}, "rms_displacement_along_one_axis_at_298_K_Å": {"Ca": 0.098, "Zn": 0.098, "P": 0.09}, "rms_displacement_along_one_axis_at_0_K_Å": {"Ca": 0.052, "Zn": 0.047, "P": 0.051}, "rms_displacement_by_axis_at_298_K_Å": {"Ca": {"a": 0.086, "b": 0.1, "c": 0.108}, "Zn": {"a": 0.09, "b": 0.101, "c": 0.101}, "P": {"a": 0.082, "b": 0.09, "c": 0.098}}}, "structure": {"cell": {"a": 9.803, "b": 4.07, "c": 6.455, "beta": 100.68}, "sites": [["Ca", "4i", 0.1206, 0, 0.293], ["Zn", "4i", 0.3845, 0, 0.0663], ["P", "4i", 0.1757, 0, 0.7516]], "relaxed_in": "r²SCAN", "starting_structure": "a calculated one from the Open Quantum Materials Database"}, "ground_state": {"method": "r²SCAN", "program": "dft", "energy_above_hull_meV_per_atom": 75, "magnetic_order": "none"}, "notes_on_the_results": {"notes": ["The zone's boundary is listed only where a wave doubles the cell. The softest mode there has 55% of its kinetic energy on Zn, 24% on Ca and 21% on P, and moves the atoms mostly along b. Zn moves furthest.", "The spectrum has no gap wider than 6 cm⁻¹.", "The remaining notes are on the crystal's structure and ground state.", "At its size, the gap in r²SCAN is typically 20 to 40% too narrow, by our tests, and can be under half the real one."]}, "run_times": {"this_property": ["r²SCAN single point, 49 runs: from 12 s (6 atoms, 192 k-points) to 43 s (12 atoms, 96 k-points) on 4 vCPUs, summing to 23 min.", "r²SCAN DFPT permittivity and Born charges with their ground state (6 atoms, 192 k-points, further k-points of its own for the field's response): 34 s on 16 vCPUs (AMD EPYC).", "phonopy, phonon spectrum and thermal properties from given force constants (6 atoms): 3 s on 4 vCPUs (AMD EPYC).", "phonopy, phonon density of states from given force constants (6 atoms): 2 s on 4 vCPUs (AMD EPYC).", "phonopy, phonon dispersion from given force constants (6 atoms): 2 s on 4 vCPUs (AMD EPYC).", "Together these used 1.7 vCPU-hours."]}}